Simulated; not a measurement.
{"formula": "RbNp(PO4)2", "space_group": "P-3", "property": "refractive index and optical absorption", "method": {"name": "r²SCAN by independent particles, moved to HSE06's gap, without excitons, local fields, phonons or spin–orbit coupling", "program": "dft", "known_error": "In our test on PbTe, whose gap spin–orbit coupling nearly closes, this method falsely made it a solar cell of 28% efficiency."}, "notes": ["Spin–orbit coupling, which is left out, splits a partly filled f shell, and may change the gap and this spectrum markedly.", "The onsets share the error of HSE06's gap. We have no test on such magnets, and in our tests on four magnetic dioxides of actinides HSE06 missed the measured gap by 0.3 eV on average.", "The remaining notes are on the crystal's structure and ground state.", "A partly filled 5f shell has several states in r²SCAN, and a calculation can end in one that is up to 0.1 eV per atom above the lowest, with another gap and another ranking of the magnetic orders.", "The ground state's moments on neptunium are the spins alone, without the orbital moments that spin–orbit coupling brings. The real moments on neptunium, and their order, may be quite different, or they may vanish.", "r²SCAN puts the filled 5f levels of neptunium too high and the empty ones too low, so the real gap may be much wider than r²SCAN's, as it was by 1.5 to 2 eV in our tests of three dioxides.", "With spin–orbit coupling a gap in r²SCAN is usually too narrow, so it needn't be nearer the real one than the gap without.", "r²SCAN can choose the wrong magnetic order, or give one to a crystal that really has none."], "caution": "Some of these results are doubtful; see the notes after them.", "values": {"refractive_index_at_long_wavelengths": 1.74, "electronic_permittivity": 3.04, "refractive_index_at_589_nm": 1.79, "refractive_index_at_589_nm_by_polarisation": {"across c": 1.78, "along c": 1.81}, "birefringence_at_long_wavelengths": 0.032, "birefringence_at_589_nm": 0.032, "abbe_number": 18, "onset_of_direct_absorption_at_1_per_μm_eV": 3.16, "onset_above_band_gap_eV": 0.03, "onset_of_direct_absorption_at_10_per_μm_eV": 3.97, "direct_absorption_at_589_nm_per_μm": 0, "efficiency_of_an_ideal_solar_cell_0.5_μm_thick_by_direct_absorption_percent": 1.4}, "structure": {"cell": {"a": 5.081, "c": 8.848}, "sites": [["Rb", "1a", 0, 0, 0], ["Np", "1b", 0, 0, 0.5], ["P", "2d", "1/3", "2/3", 0.2837], ["O", "2d", "1/3", "2/3", 0.1165], ["O", "6g", 0.0722, 0.3652, 0.3531]], "relaxed_in": "r²SCAN", "starting_structure": "a calculated one from the Alexandria database"}, "ground_state": {"method": "r²SCAN", "program": "dft", "energy_above_hull_meV_per_atom": 24, "magnetic_order": "ferromagnetic", "kind_of_order_is_decided_in_this_method": false}, "notes_on_the_results": {"notes": ["Spin–orbit coupling takes much of r²SCAN's gap, so this spectrum, which lacks it, may be far from the real one.", "Every transition is moved up by 1.83 eV, which makes the least direct gap 3.15 eV, as in HSE06. The band gap in HSE06 is 3.13 eV, and without phonons nothing is absorbed between the two.", "The transition across r²SCAN's least direct gap, at L, is forbidden or nearly so: its Kane energy 2|p|²/m is under 0.01 eV. No transition at that point up to 3.0 eV higher has a mean Kane energy of 1 eV.", "Some polarisation reaches 1 per μm at 3.15 eV, but from 3.66 to 3.90 eV none does, and only at 3.90 eV do they all. By axis, it is first reached at 3.15 eV across c and 3.90 eV along c. In between, the strongest absorption falls back to 0.00 per μm, at 3.34 eV.", "Up to 10 eV, the mean ε₂, smoothed by 0.1 eV, has 5 peaks, of which the lowest in energy and the most prominent are 0.28 at 3.6 eV, 2.3 at 4.2 eV, 3.0 at 5.4 eV and 1.3 at 8.4 eV.", "Sunlight (AM1.5G) offers 1.3 mA/cm² above the band gap of 3.13 eV, of which a film 500 nm thick on a mirror, with no reflection at its front, absorbs 0.5. With only the radiative loss of a perfect absorber with that gap, a film's efficiency would be 1.4%. That is as uncertain as the absorption near the edge.", "The shift exceeds the gap that it corrects, so the strength of the absorption near the edge is uncertain. Where that absorption is strong, the index is uncertain too, even at long wavelengths. In a magnet one shift for all transitions is crude, and those within an ion's own shell, which colour many such crystals, are missing. With Np, spin–orbit coupling could lower the edge by anything from almost nothing to about 1.2 eV, and no value from this spectrum is corrected for that. If p, d or f levels of Np form a band edge, spin–orbit coupling mixes them, which can brighten a weak or forbidden transition, though not one that parity forbids, and can shrink the spread between polarisations. r²SCAN misplaces the f levels of Np, so the transitions from or to them are unreliable.", "A weaker band lies below the main absorption, and the onset at 1 per μm may be either's.", "The remaining notes are on the crystal's structure and ground state.", "The magnetic order is undecided, since the lowest states are too close to rank with confidence."]}, "run_times": {"this_property": ["HSE06 single point with band energies, 2 runs (12 atoms, 48 k-points, bands at 2 k-points, spin-polarised): 87 s to 1.7 min each on 16 vCPUs (Intel Xeon).", "PBEsol+U single point, 2 runs (12 atoms, 18 k-points, spin-polarised): 8 s each on 4 vCPUs (Intel Xeon).", "PBEsol+U search for the lowest filling of the orbitals (12 atoms, 18 k-points, spin-polarised, light settings): 30 s on 4 vCPUs (Intel Xeon).", "r²SCAN single point with independent-particle optics, 2 runs (12 atoms, 288 k-points, spin-polarised): 25 s (1 k-point for the optics, 29 empty bands) and 2.4 min (53 empty bands, k·p interpolation between the k-points) on 16 vCPUs (Intel Xeon).", "Together these used 98 vCPU-minutes."]}}